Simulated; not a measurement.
{"formula": "CaCoSi3", "space_group": "Cmmm", "property": "plasma frequency and Fermi velocity", "method": {"name": "r²SCAN", "program": "The DFT code and BoltzTraP2 26.3.1", "known_error": "In our tests on 28 metals, its plasma frequencies missed the measured ones by 13% in the median and were mostly too high, most of all in the magnets Fe and FeSn, at 1.7 and 2.6 times the measured."}, "notes": ["BoltzTraP2 interpolated the bands from 570 irreducible k-points. The sums over the Fermi surface are at 300 K, without spin–orbit coupling. The plasma frequency is Drude's, unscreened. All electrons are taken to have one mean free path λ, which isn't calculated. Correlations that make electrons heavier are left out.", "The remaining notes are on the crystal's structure and ground state.", "r²SCAN puts the magnetic metals Cr, Fe and Co too low in energy beside many of their compounds, so one that has been made can seem unstable, most of all where that element is among its competing phases."], "caution": "The crystal's structure or ground state is in some doubt; see the notes after the results.", "values": {"plasma_frequency_eV": 4.12, "rms_fermi_velocity_1e5_m_per_s": 4.67, "resistivity_times_mean_free_path_1e-16_ohm_m2": 14.7, "lowest_plasma_frequency_eV": 3.1, "highest_plasma_frequency_eV": 5.06, "resistivity_times_mean_free_path_along_best_axis_1e-16_ohm_m2": 10.0, "resistivity_times_mean_free_path_along_worst_axis_1e-16_ohm_m2": 24.7}, "structure": {"cell": {"a": 3.878, "b": 21.087, "c": 4.071}, "sites": [["Ca", "4i", 0, 0.1685, 0], ["Co", "4j", 0, 0.3927, 0.5], ["Si", "4i", 0, 0.444, 0], ["Si", "4j", 0, 0.0559, 0.5], ["Si", "4j", 0, 0.2843, 0.5]], "relaxed_in": "r²SCAN", "starting_structure": "a calculated one from the Alexandria database"}, "ground_state": {"method": "r²SCAN", "program": "dft", "energy_above_hull_meV_per_atom": 96, "magnetic_order": "none"}, "notes_on_the_results": {"notes": ["The plasma frequency is 5.06 eV along a, 3.96 along c and 3.10 along b, with a root mean square of 4.12. On their own k-mesh, these sums have 0.50 states per eV and atom at the Fermi level.", "The resistivity times λ is 10.0 × 10⁻¹⁶ Ω m² along a, 15.8 along c and 24.7 along b, with a harmonic mean of 14.7.", "The remaining notes are on the crystal's structure and ground state.", "Another structure of this formula, one built by analogy with a form of CaIrSi₃, in space group I4mm, lies 30 meV per atom below the crystal."]}, "run_times": {"this_property": ["r²SCAN single point with band energies, 5 runs (10 atoms, 280 k-points): from 11 s (bands at 96 k-points) to 20 s (bands at 320 k-points) on 16 vCPUs (Intel Xeon), summing to 80 s.", "BoltzTraP2, band interpolation and Boltzmann transport, 3 runs (10 atoms, 7 bands): from 5 s (96 irreducible k-points) to 8 s (570 irreducible k-points) on 4 vCPUs (AMD EPYC), summing to 19 s.", "Together these used 23 vCPU-minutes."]}}